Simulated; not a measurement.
{"formula": "Y2AgC", "space_group": "R-3m", "property": "relaxed structure and formation energy", "method": {"name": "r²SCAN", "program": "dft", "known_error": "On alloys and other crystals with few anions or none in our tests, it missed measured formation enthalpies by 0.05 eV per atom and volumes by 1.5% on average. Its competing phases and elements may have used any of our builds. Put on one zero, their energies agreed within 0.13 meV per atom in nine of ten, but about one magnetic run in fifty ended in another state."}, "notes": ["A learned potential took the relaxation's first steps, and DFT finished it. No distortion of lower symmetry was looked for, except any that an order of spins or orbitals brings, so the crystal may be unstable against one.", "The hull is built from a list of measured and predicted phases of these elements, in the same method. Most of those were relaxed by a learned potential and then loosely by DFT, which in a few left the potential's cell as it was.", "In our tests the cohesive energies of 22 transition metals missed by 0.4 eV per atom on average, and a compound carries its elements' errors in proportion.", "The states at the Fermi level are averaged over about 0.1 eV.", "The formation energy is relative to hcp Y (ferromagnetic in r²SCAN, unlike the real metal; the moments lower that metal by about 40 meV per Y atom), fcc Ag and graphite.", "Our list of phases has no other structure of this formula, so none was compared."], "caution": "Some of these results are doubtful; see the notes after them.", "values": {"formation_energy_eV_per_atom": -0.334, "energy_above_hull_meV_per_atom": 57, "cohesive_energy_eV_per_atom": 5.01, "band_gap_eV": 0.0, "states_at_fermi_level_per_eV_per_atom": 0.47, "unenhanced_sommerfeld_coefficient_mJ_per_K2_per_mol_of_atoms": 1.1, "density_g_per_cm3": 5.84, "volume_Å3_per_atom": 21.17, "magnetic_order": "ferromagnetic", "kind_of_order_is_decided_in_this_method": false, "net_moment_μB_per_formula_unit": 0.74, "dimensions_of_bonding": 3, "is_polar": false, "nearest_neighbours_Å": {"Y–C": 2.5, "Y–Ag": 3.14}, "neighbours": {"Y": "3 C at 2.50 Å, 3 Ag at 3.14 Å and 9 Y (3 at 3.40 and 6 at 3.66 Å)", "Ag": "6 Y at 3.14 Å and 6 Ag at 3.66 Å [distorted cuboctahedron]", "C": "6 Y at 2.50 Å [CY₆ octahedron, angles 86 to 94°]"}, "lowest_mixture_of_other_formulas": [{"formula": "YAg", "space_group": "Pm-3m", "share_of_atoms": 0.5, "formation_energy_eV_per_atom": -0.323, "structure_is_from": "the Materials Project"}, {"formula": "Y3C4", "space_group": "P4/mnc", "share_of_atoms": 0.35, "formation_energy_eV_per_atom": -0.475, "structure_is_from": "the Materials Project"}, {"formula": "Y2C", "space_group": "R-3m", "share_of_atoms": 0.15, "formation_energy_eV_per_atom": -0.418, "structure_is_from": "the Materials Project"}], "energy_above_that_mixture_meV_per_atom": 57}, "structure": {"cell": {"a": 3.663, "c": 21.863}, "sites": [["Y", "6c", 0, 0, 0.2274], ["Ag", "3a", 0, 0, 0], ["C", "3b", 0, 0, 0.5]], "relaxed_in": "r²SCAN", "before_relaxation": {"source": "a calculated one from the Alexandria database", "space_group": "R-3m", "cell": {"a": 3.676, "c": 21.992}, "sites": [["Y", "6c", 0, 0, 0.227], ["Ag", "3a", 0, 0, 0], ["C", "3b", 0, 0, 0.5]]}}, "notes_on_the_results": {"notes": ["Through its 3 C, Y shares edges with 3 Y, and corners with 9 Y (Y–C–Y 94 to 180°). That count leaves out Ag.", "The magnetic order is undecided, since no order with opposed spins was tried. DFT often gives a metal weak moments that the real one lacks, so this one's may not be real."]}, "run_times": {"relaxation_and_ground_state": ["The learned potential PET-MAD, first guess at the structure, which DFT may not use (4 atoms): 10 s on 4 vCPUs (AMD EPYC).", "r²SCAN single point, 4 runs (4 atoms): from 5 s (100 k-points, spin-polarised) to 12 s (578 k-points, spin-polarised, light settings) on 4 vCPUs, summing to 30 s.", "r²SCAN relaxation, 2 runs (4 atoms, 6 steps): 9 s (500 k-points) and 15 s (400 k-points, spin-polarised) on 4 vCPUs (AMD EPYC).", "r²SCAN relaxation, 2 runs (4 atoms): 11 s (2,916 k-points, 5 steps) and 31 s (2,700 k-points, spin-polarised, 6 steps) on 16 vCPUs.", "r²SCAN single point with band energies (4 atoms, 2,700 k-points, bands at 267 k-points, spin-polarised): 11 s on 16 vCPUs (AMD EPYC).", "Together these used 18 vCPU-minutes."]}}